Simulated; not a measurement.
{"formula": "Sr4BiO6", "space_group": "R-3c", "property": "phonon spectrum", "method": {"name": "harmonic phonons by finite displacements in r²SCAN", "program": "The DFT code for the forces and phonopy 4.13 for the interpolation, with our own scripts for the force constants and sums", "known_error": "In our tests on crystals that r²SCAN makes magnetic metals, the highest optical frequency at Γ, without any longitudinal shift, was typically 4% from the measured one and at worst 19% (12 crystals), but it gave a stable ferromagnet (hcp Co) a large imaginary mode in two programs."}, "notes": ["The force constants are from frozen waves at 4 distinct wavevectors, on a superlattice that is at least 14 Å across. The softest waves were calculated again with more k-points.", "The electrons are smeared by 0.15 eV, which weakens any anomaly that comes from the Fermi surface.", "The sums over the modes are given whether or not the crystal survives to each temperature, and leave out anharmonicity, thermal expansion, the electrons' part and the spins' part.", "The k-points can move a metal's low modes far: in our tests a denser mesh raised one by half in one metal, and made a large imaginary one real in another.", "The spectrum is that of this magnetic state, and weak moments that the real metal lacks could hide an instability.", "An instability that the Fermi surface causes between the calculated wavevectors could be missed, as could a weak one to a uniform strain.", "The Debye temperature is that of a Debye spectrum with the same mean frequency, and can lie far from the usual one, which rests on the sound waves.", "The dispersion's lines are in the reciprocal axes of the conventional cell, and run from Γ up to the wave that doubles the primitive cell. A point with * is interpolated, which is least sure for the lowest branches, and can make a real mode imaginary.", "Wavevectors q are in the reciprocal axes of the conventional cell.", "The vibrations are calculated without spin–orbit coupling, which can shift them with such heavy atoms.", "The remaining notes are on the crystal's structure and ground state.", "Without a U, r²SCAN can turn an insulating oxide or halide with moments into a metal.", "r²SCAN can give a metal moments that are too large, or that the real one lacks, and can choose the wrong order."], "caution": "Some of these results are doubtful; see the notes after them.", "values": {"has_imaginary_modes": false, "highest_frequency_cm-1": 519, "optical_frequencies_at_gamma_cm-1": [64, 64, 67, 67, 78, 79, 96, 96, 103, 104, 105, 105, 105, 105, 109, 109, 128, 128, 141, 141, 142, 144, 156, 159, 159, 164, 164, 191, 192, 202, 202, 210, 210, 212, 221, 224, 224, 226, 226, 241, 248, 256, 256, 283, 283, 291, 291, 309, 318, 318, 318, 318, 320, 355, 376, 386, 404, 404, 437, 437, 475, 475, 519], "frequencies_at_zone_boundary_cm-1": {"q = (1/2, 0, 1/2)": [43, 43, 61, 61, 81, 81, 85, 85, 92, 92, 96, 96, 105, 105, 110, 110, 120, 120, 122, 122, 134, 134, 140, 140, 143, 143, 151, 151, 165, 165, 188, 188, 196, 196, 206, 206, 215, 215, 218, 218, 239, 239, 247, 247, 270, 270, 273, 273, 289, 289, 293, 293, 313, 313, 344, 344, 359, 359, 387, 387, 417, 417, 458, 458, 492, 492], "q = (0, 1/2, 1)": [50, 63, 64, 67, 74, 85, 87, 88, 88, 92, 94, 98, 99, 109, 116, 119, 119, 121, 125, 128, 131, 134, 135, 145, 148, 148, 150, 151, 154, 157, 182, 186, 192, 194, 201, 212, 213, 230, 232, 234, 236, 243, 252, 257, 260, 260, 271, 275, 276, 284, 286, 296, 323, 324, 335, 353, 360, 361, 383, 390, 397, 428, 456, 475, 475, 475], "q = (0, 0, 3/2)": [55, 55, 78, 78, 78, 78, 92, 92, 92, 92, 99, 99, 106, 106, 106, 106, 108, 108, 135, 135, 136, 136, 136, 136, 149, 149, 149, 149, 156, 156, 189, 189, 189, 189, 217, 217, 224, 224, 244, 244, 247, 247, 247, 247, 270, 270, 270, 270, 291, 291, 291, 291, 324, 324, 340, 340, 368, 368, 368, 368, 432, 432, 463, 463, 463, 463]}, "dispersion_cm-1": {"(ζ, 0, 0)": {"ζ = 0": [0, 0, 0, 64, 64, 67, 67, 78, 79, 96, 96, 103, 104, 105, 105, 105, 105, 109, 109, 128, 128, 141, 141, 142, 144, 156, 159, 159, 164, 164, 191, 192, 202, 202, 210, 210, 212, 221, 224, 224, 226, 226, 241, 248, 256, 256, 283, 283, 291, 291, 309, 318, 318, 318, 318, 320, 355, 376, 386, 404, 404, 437, 437, 475, 475, 519], "ζ = 3/4*": [53, 59, 64, 68, 76, 82, 83, 83, 90, 92, 94, 98, 102, 103, 109, 111, 118, 123, 126, 130, 132, 136, 138, 138, 142, 149, 153, 156, 161, 161, 178, 189, 192, 198, 209, 210, 211, 229, 232, 238, 239, 248, 249, 252, 259, 260, 276, 280, 283, 288, 291, 294, 321, 323, 330, 342, 351, 355, 390, 402, 413, 420, 451, 454, 480, 488], "ζ = 3/2": [50, 63, 64, 67, 74, 85, 87, 88, 88, 92, 94, 98, 99, 109, 116, 119, 119, 121, 125, 128, 131, 134, 135, 145, 148, 148, 150, 151, 154, 157, 182, 186, 192, 194, 201, 212, 213, 230, 232, 234, 236, 243, 252, 257, 260, 260, 271, 275, 276, 284, 286, 296, 323, 324, 335, 353, 360, 361, 383, 390, 397, 428, 456, 475, 475, 475]}, "(ζ, ζ, 0)": {"ζ = 0": [0, 0, 0, 64, 64, 67, 67, 78, 79, 96, 96, 103, 104, 105, 105, 105, 105, 109, 109, 128, 128, 141, 141, 142, 144, 156, 159, 159, 164, 164, 191, 192, 202, 202, 210, 210, 212, 221, 224, 224, 226, 226, 241, 248, 256, 256, 283, 283, 291, 291, 309, 318, 318, 318, 318, 320, 355, 376, 386, 404, 404, 437, 437, 475, 475, 519], "ζ = 1/3*": [41, 52, 58, 71, 75, 78, 80, 85, 88, 93, 97, 101, 101, 104, 114, 115, 117, 123, 125, 129, 131, 139, 140, 140, 148, 149, 150, 153, 156, 159, 178, 184, 193, 195, 204, 210, 215, 223, 230, 232, 236, 242, 248, 251, 261, 263, 271, 273, 280, 287, 288, 299, 317, 331, 333, 348, 354, 374, 384, 390, 416, 419, 446, 475, 476, 491], "ζ = 1/2": [50, 63, 64, 67, 74, 85, 87, 88, 88, 92, 94, 98, 99, 109, 116, 119, 119, 121, 125, 128, 131, 134, 135, 145, 148, 148, 150, 151, 154, 157, 182, 186, 192, 194, 201, 212, 213, 230, 232, 234, 236, 243, 252, 257, 260, 260, 271, 275, 276, 284, 286, 296, 323, 324, 335, 353, 360, 361, 383, 390, 397, 428, 456, 475, 475, 475]}, "(0, 0, ζ)": {"ζ = 0": [0, 0, 0, 64, 64, 67, 67, 78, 79, 96, 96, 103, 104, 105, 105, 105, 105, 109, 109, 128, 128, 141, 141, 142, 144, 156, 159, 159, 164, 164, 191, 192, 202, 202, 210, 210, 212, 221, 224, 224, 226, 226, 241, 248, 256, 256, 283, 283, 291, 291, 309, 318, 318, 318, 318, 320, 355, 376, 386, 404, 404, 437, 437, 475, 475, 519], "ζ = 3/4*": [55, 55, 62, 68, 68, 70, 81, 81, 95, 95, 99, 101, 101, 105, 108, 110, 110, 111, 121, 129, 129, 132, 141, 141, 142, 148, 148, 154, 163, 163, 187, 187, 194, 199, 209, 209, 210, 230, 233, 233, 241, 243, 243, 259, 269, 269, 273, 273, 286, 286, 300, 300, 303, 309, 327, 327, 359, 362, 389, 405, 405, 429, 429, 477, 482, 482], "ζ = 3/2": [55, 55, 78, 78, 78, 78, 92, 92, 92, 92, 99, 99, 106, 106, 106, 106, 108, 108, 135, 135, 136, 136, 136, 136, 149, 149, 149, 149, 156, 156, 189, 189, 189, 189, 217, 217, 224, 224, 244, 244, 247, 247, 247, 247, 270, 270, 270, 270, 291, 291, 291, 291, 324, 324, 340, 340, 368, 368, 368, 368, 432, 432, 463, 463, 463, 463]}}, "density_of_states": {"bin_width_cm-1": 40, "percent_of_modes": [1, 8, 18, 17, 7, 11, 11, 7, 6, 5, 3, 4, 2]}, "mean_frequency_cm-1": 214, "mean_frequency_by_element_cm-1": {"Sr": 130, "Bi": 135, "O": 283}, "debye_temperature_of_the_mean_frequency_K": 411, "widest_gap_cm-1": 0, "zero_point_energy_meV_per_atom": 39.8, "vibrational_free_energy_meV_per_atom": {"50 K": 39, "100 K": 36, "200 K": 20, "298 K": -6, "600 K": -127, "1000 K": -345}, "vibrational_entropy_J_per_K_mol_atoms": {"50 K": 2.8, "100 K": 9.4, "200 K": 21.1, "298 K": 29.6, "600 K": 46.0, "1000 K": 58.5}, "isochoric_heat_capacity_J_per_K_mol_atoms": {"50 K": 5.9, "100 K": 13.2, "200 K": 20.0, "298 K": 22.4, "600 K": 24.3, "1000 K": 24.7}, "isochoric_specific_heat_at_298_K_J_per_g_K": 0.376, "mean_on_site_force_constant_N_per_m": {"Sr": 104, "Bi": 312, "O": 86}, "rms_displacement_along_one_axis_at_298_K_Å": {"Sr": 0.093, "Bi": 0.071, "O": 0.115}, "rms_displacement_along_one_axis_at_0_K_Å": {"Sr": 0.042, "Bi": 0.029, "O": 0.068}, "rms_displacement_by_axis_at_298_K_Å": {"Sr": {"c": 0.087, "perpendicular to c": 0.095}, "Bi": {"c": 0.063, "perpendicular to c": 0.075}, "O": {"c": 0.1, "perpendicular to c": 0.122}}}, "structure": {"cell": {"a": 10.137, "c": 12.242}, "sites": [["Sr", "6a", 0, 0, 0.25], ["Sr", "18e", 0.3562, 0, 0.25], ["Bi", "6b", 0, 0, 0], ["O", "36f", 0.0323, 0.1936, 0.3924]], "relaxed_in": "r²SCAN", "starting_structure": "a calculated one from the Alexandria database"}, "ground_state": {"method": "r²SCAN", "program": "dft", "energy_above_hull_meV_per_atom": 93, "magnetic_order": "ferromagnetic", "kind_of_order_is_decided_in_this_method": false}, "notes_on_the_results": {"notes": ["The zone's boundary is listed only where a wave doubles the cell. The softest mode there has 58% of its kinetic energy on Sr, 25% on Bi and 18% on O, and moves the atoms mostly perpendicular to c. Sr moves furthest.", "The spectrum has no gap wider than 6 cm⁻¹.", "It's calculated as a metal, without LO–TO splitting, so if the real crystal has a gap, the top of each band of modes may be too low.", "The forces are those of its calculated ferromagnetic order at 0 K.", "The remaining notes are on the crystal's structure and ground state.", "The magnetic order is undecided, since no order with opposed spins was tried.", "The ground state's Fermi level lies about 0.9 eV above a gap of about 1.1 eV, with 2 electrons between them for every 22 atoms, and about 0.7 eV below a gap of about 1.9 eV, with 2 holes between them for every 22 atoms.", "By the formula's charges, its Bi has a partly filled s shell, so in the real crystal those ions may split into two valences, and have no moments. In our tests the lowest forms of BaBiO₃, SrBiO₃ and BiO₂ had two Bi sites and no moments."]}, "run_times": {"this_property": ["r²SCAN single point, 64 runs (spin-polarised): from 20 s (22 atoms, 128 k-points) to 10 min (44 atoms, 216 k-points) on 16 vCPUs (AMD EPYC), summing to 2.6 h.", "phonopy, phonon spectrum and thermal properties from given force constants (22 atoms): 2 s on 4 vCPUs (AMD EPYC).", "phonopy, phonon density of states from given force constants (22 atoms): 2 s on 4 vCPUs (AMD EPYC).", "phonopy, phonon dispersion from given force constants (22 atoms): 2 s on 4 vCPUs (AMD EPYC).", "Together these used 42 vCPU-hours."]}}